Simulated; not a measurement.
{"formula": "BaAl2O4", "space_group": "P6_3", "property": "point defect", "of": {"defect": "Cl on O's site", "site": ["O", "6c", 0.1818, 0.6846, 0.7439]}, "method": {"name": "HSE06 supercell at one k-point, with the atoms held where r²SCAN left them after a search in PBEsol, and corrected for its size", "program": "VASP 6.6.1, with our DFT code for the band gap and the permittivities, and pydefect 0.10.1 for the correction", "known_error": "Twenty donors' levels were 0.13 eV from measured ones on average, but the eight deeper than 0.1 eV were 0.3 off and the worst 1.2."}, "notes": ["The remaining notes are on the crystal's structure and ground state.", "The gap in r²SCAN is typically 20 to 30% too narrow, by our tests."], "caution": "Some of these results are doubtful; see the notes after them.", "structure": {"cell": {"a": 10.458, "c": 8.789}, "sites": [["Ba", "2a", 0, 0, 0], ["Ba", "6c", 0.0077, 0.5009, 0.0121], ["Al", "2b", "1/3", "2/3", 0.2018], ["Al", "2b", "1/3", "2/3", 0.8009], ["Al", "6c", 0.1539, 0.3281, 0.7048], ["Al", "6c", 0.1552, 0.3311, 0.3181], ["O", "2b", "1/3", "2/3", 1.0013], ["O", "6c", -0.0031, 0.8197, 0.7342], ["O", "6c", -0.0004, 0.3136, 0.8006], ["O", "6c", 0.1112, 0.3212, 0.5114], ["O", "6c", 0.1818, 0.6846, 0.7439], ["O", "6c", 0.1792, 0.5009, 0.2565]], "relaxed_in": "r²SCAN", "starting_structure": "a measured one from the Crystallography Open Database"}, "values": {"host_band_gap_eV": 5.8, "stable_charges": [1, -1], "transition_levels": [{"charges": "+1/-1", "above_valence_band_eV": 4.63, "below_conduction_band_eV": 1.17}]}, "ground_state": {"method": "r²SCAN", "program": "our DFT code", "energy_above_hull_meV_per_atom": 0, "magnetic_order": "none"}, "notes_on_the_results": {"notes": ["Charges from +1 to −1 were calculated, in a supercell of 112 atoms whose images lie 10.5 Å apart. There, at one mean-value k-point, away from Γ, VASP relaxed eleven defect structures with PBEsol, and then, with r²SCAN, the best at each charge that the defect held. A relaxation stops, often at its first step in the second functional, once it is predicted to gain under 4 meV more in the first or 8 meV in the second, and that gain is counted. One that runs out of steps may have up to 50 meV left. The size correction (after Kumagai and Oba) uses a static permittivity of 10.6 to 10.8 by axis. Of three sites it is on the one that is lowest at a charge of +1, by 0.21 and 0.60 eV in PBEsol. Its other charges were started only there, and on another site its levels may differ. Of the six sites that O has, only three were calculated.", "VASP then ran HSE06 on four of the defect's structures and on the perfect cell, with the atoms held. Those are the states that were stable in r²SCAN or might become so, and the hybrid hasn't tested any other charge. The valence-band top is the perfect cell's highest level, moved by r²SCAN's step from its k-point to the true top, and the gap of 5.8 eV is HSE06's by our DFT code.", "As the Fermi level rises through the gap, the defect's charge goes from +1 to −1. (+1/−1) lies 4.63 eV above the valence-band top and 1.17 eV below the conduction-band bottom. It takes more than one electron at once (negative U), and there the charge 0 lies 0.75 eV higher.", "Counting from the valence-band top, the study from r²SCAN's energies, in the same gap, has (+1/−1) at 4.59 eV.", "At a charge of +1, it has 2 Al at 2.27 Å and 2 Ba at 3.14 Å, where O had 2 Al at 1.76 Å and 2 Ba at 2.83 to 3.01 Å. At a charge of −1, it has 2 Al at 2.66 to 2.69 Å, 8 O at 2.92 to 3.14 Å and 3 Ba at 3.08 to 3.12 Å, where O had 2 Al at 1.76 Å, 1 Ba at 2.83 Å and 3 O at 2.86 to 2.92 Å (of which 1 Al is now 3.47 Å away), and lies 2.7 Å off the site.", "At a charge of −1 it has moved so far that it is really an interstitial beside a vacancy. Only the nearest neighbours are listed, so longer bonds may be left out.", "HSE06 often makes so wide a gap too narrow, by a few tenths of an eV or, in the widest, by over 2 eV, so levels may lie further from one edge or both than is given, and one just inside the true gap may be missed."]}, "run_times": {"this_property": ["Our DFT code, r²SCAN single point (56 atoms, 3×3×3 k-mesh): 14 s on 16 vCPUs (AMD EPYC).", "Our DFT code, HSE06 single point with band energies (56 atoms, 12 k-points, bands at 1 k-point): 3.6 min on 32 vCPUs (AMD EPYC).", "Our DFT code, r²SCAN single point with band energies (56 atoms, 36 k-points, bands at 4 k-points): 24 s on 16 vCPUs (AMD EPYC).", "Our DFT code, r²SCAN DFPT Γ-point phonons, permittivity and Born charges with their ground state (56 atoms, 3×3×3 k-mesh, further k-points of its own for the field's response): 6.1 min on 16 vCPUs (AMD EPYC).", "pydefect, finite-size charge corrections, 17 runs: 2 to 11 s each on 4 vCPUs, summing to 58 s.", "Its runs, timed or not, include those on the perfect crystal, and the semilocal search for the defect's structures."]}}